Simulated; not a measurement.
{"formula": "KCdZnCl5", "space_group": "C2/c", "property": "lattice thermal conductivity", "of": {"temperature_K": 300}, "method": {"name": "harmonic phonons by finite displacements in r²SCAN+rVV10", "program": "Our DFT code for the forces and phonopy 4.13 for the interpolation, with our own scripts for the force constants and sums", "known_error": "In our tests of r²SCAN, 11 of 136 crystals with a measured structure had an imaginary mode, and in 7 crystals whose lowest mode was at 20i to 73i cm⁻¹, VASP's lay within 9 cm⁻¹ of it."}, "notes": ["The remaining notes are on the crystal's structure and ground state.", "The gap of a halide in r²SCAN+rVV10 is typically 25 to 35% too narrow, by our tests."], "caution": "Some of these results are doubtful; see the notes after them.", "structure": {"cell": {"a": 8.601, "b": 11.586, "c": 9.144, "beta": 112.27}, "sites": [["K", "4e", 0, 0.3518, 0.25], ["Cd", "4a", 0, 0, 0], ["Zn", "4e", 0, 0.6852, 0.25], ["Cl", "4e", 0, 0.0875, 0.25], ["Cl", "8f", 0.1237, 0.2068, 0.6192], ["Cl", "8f", 0.1805, 0.4286, 0.9443]], "relaxed_in": "r²SCAN+rVV10", "starting_structure": "a calculated one from the Alexandria database"}, "values": {"conductivity_W_per_m_K": null}, "ground_state": {"method": "r²SCAN+rVV10", "program": "our DFT code", "energy_above_hull_meV_per_atom": 13, "magnetic_order": "none"}, "notes_on_the_results": {"notes": ["No conductivity was calculated, since the Boltzmann equation needs every phonon to be real.", "There are imaginary modes at 5 of the 6 wavevectors that were calculated. The lowest calculated mode is 27i cm⁻¹ at Γ. It has 77% of its kinetic energy on K and 21% on Cl. K moves furthest. So the crystal would distort at 0 K, unless zero-point motion prevents it. Heat can make such a structure stable, which harmonic phonons can't show."]}, "run_times": {"this_property": ["Our DFT code, r²SCAN+rVV10 single point (16 atoms, 40 k-points): 34 s on 4 vCPUs (Intel Xeon).", "Our DFT code, r²SCAN+rVV10 single point, 122 runs: from 5 s (16 atoms, 40 k-points) to 70 s (32 atoms, 20 k-points) on 16 vCPUs, summing to 53 min.", "Our DFT code, r²SCAN DFPT permittivity and Born charges with their ground state (16 atoms, 24 k-points, further k-points of its own for the field's response): 24 s on 16 vCPUs (Intel Xeon).", "phonopy, phonon spectrum and thermal properties from given force constants (16 atoms): 8 s on 4 vCPUs (Intel Xeon).", "phonopy, phonon density of states from given force constants (16 atoms): 3 s on 4 vCPUs (Intel Xeon).", "Together these used 14 vCPU-hours."]}}